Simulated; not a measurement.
{"formula": "Ca2SnAs2", "space_group": "P4/mbm", "property": "band gap", "method": {"name": "HSE06, without phonons or spin–orbit coupling", "program": "dft", "known_error": "In our tests HSE06 closed several narrow gaps, of up to 0.3 eV, and an optical one of 0.75 eV. A zero can also be false where the real crystal has a lower symmetry."}, "values": {"band_gap_eV": 0.0, "band_gap_with_spin_orbit_eV": null}, "structure": {"cell": {"a": 7.77, "c": 4.02}, "sites": [["Ca", "4g", 0.1488, 0.6488, 0], ["Sn", "2b", 0, 0, 0.5], ["As", "4h", 0.3403, 0.8403, 0.5]], "relaxed_in": "r²SCAN+rVV10", "starting_structure": "a calculated one from the Alexandria database"}, "ground_state": {"method": "r²SCAN+rVV10", "program": "dft", "energy_above_hull_meV_per_atom": 131, "band_gap_eV": 0.0, "band_gap_with_spin_orbit_eV": 0.0, "magnetic_order": "none"}, "notes_on_the_results": {"notes": ["HSE06 with spin–orbit coupling wasn't run, since so plain a metal would have no gap with it either."]}, "run_times": {"this_property": ["HSE06 single point with band energies (10 atoms, 64 k-points, bands at 2 k-points): 64 s on 16 vCPUs (Intel Xeon)."]}}